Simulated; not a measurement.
{"formula": "Rb3ScF6", "space_group": "Fm-3m", "property": "band gap under pressure", "method": {"name": "r²SCAN, from cells of slightly less and more volume with the shape and atoms relaxed, at 0 K", "program": "dft", "known_error": "In our tests of r²SCAN on nine mostly stiff crystals without moments, the gap's dE/d ln V was on average 1.0 eV from the measured one and its dE/dP 7 meV per GPa, though a soft crystal's error per GPa can be many times that."}, "notes": ["The remaining notes are on the crystal's structure and ground state.", "The gap of a halide in r²SCAN is typically 25 to 35% too narrow, by our tests."], "caution": "Some of these results are doubtful; see the notes after them.", "structure": {"cell": {"a": 9.254}, "sites": [["Rb", "4a", 0, 0, 0], ["Rb", "8c", 0.25, 0.25, 0.25], ["Sc", "4b", 0.5, 0.5, 0.5], ["F", "24e", 0.2828, 0, 0]], "relaxed_in": "r²SCAN", "starting_structure": "a calculated one from the Open Quantum Materials Database"}, "values": {"gap_slope_with_pressure_meV_per_GPa": 136, "gap_slope_with_log_volume_eV": -4.97, "least_direct_gap_slope_with_log_volume_eV": -4.97, "hydrostatic_bulk_modulus_GPa": 36.5}, "ground_state": {"method": "r²SCAN", "program": "dft", "energy_above_hull_meV_per_atom": 30, "band_gap_eV": 7.07, "magnetic_order": "none"}, "notes_on_the_results": {"notes": ["With 2% less and more volume (steps of 0.02 in ln V), and the shape and atoms relaxed, the pressure changes by +0.77 and −0.69 GPa, which is a bulk modulus of 36.5 GPa.", "The r²SCAN gap changes by +100 meV when squeezed and by −99 meV when stretched, so dE/d ln V is −4.97 eV and dE/dP is 136.0 meV per GPa.", "The gap stays direct, so the least direct gap has nearly the same slope.", "In this method a strain lowers the structure's energy, so it is mechanically unstable, and these results are for it with its symmetry kept.", "The remaining notes are on the crystal's structure and ground state.", "The crystal lies 30 meV per atom above another structure of this formula, one built by analogy with a form of Na₃ScF₆, in space group P2_1/c."]}, "run_times": {"this_property": ["r²SCAN relaxation in a fixed cell, 3 runs (10 atoms, 6×6×6 k-mesh): from 9 s (1 step) to 14 s (3 steps) on 4 vCPUs (AMD EPYC), summing to 36 s.", "r²SCAN single point with band energies, 3 runs (10 atoms, 4×4×4 k-mesh, bands at 22 k-points): 8 to 9 s each on 4 vCPUs (AMD EPYC), summing to 25 s.", "Together these used 4.1 vCPU-minutes."]}}